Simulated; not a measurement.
{"material": "amorphous Co₆₀B₂₈C₆W₆", "nominal_atomic_percent": {"B": 28.0, "C": 6.0, "Co": 60.0, "W": 6.0}, "how_its_cells_were_made": "The learned potential PET-OMat-S 1.0 cooled 4 melts of about 100 atoms (starting temperature 2500 to 2600 K) at 68 to 71 K/ps, with its pressure corrected to DFT's, to 45% of their starting temperature, and then to 300 K in a few ps. VASP, in r²SCAN at one k-point, with collinear spin from a ferromagnetic start, then relaxed each glass's atoms and volume at 0 K. So fast a quench leaves more disorder than a real glass has, and the composition may really crystallise or unmix.", "cell": "Number 1 of 4. One cell's values scatter about the glass's.", "atoms_in_the_cell": {"B": 28, "C": 6, "Co": 60, "W": 6}, "structure": {"method": "A learned potential's quench, relaxed in r²SCAN by VASP.", "cubic_cell_side_angstrom": 9.719, "positions_angstrom": {"B": [[1.64, 7.85, 6.14], [8.53, 4.9, 1.25], [0.56, 7.75, 8.88], [5.57, 4.52, 2.74], [7.75, 7.48, 3.38], [0.77, 1.18, 6.9], [5.68, 6.78, 5.9], [6.79, 1.63, 3.23], [6.57, 1.69, 5.26], [3.12, 5.53, 7.53], [9.59, 5.23, 7.57], [1.26, 0.57, 4.06], [1.22, 3.0, 9.23], [4.65, 3.13, 7.42], [1.31, 1.17, 9.21], [8.46, 3.39, 7.39], [4.85, 3.68, 5.54], [4.07, 8.77, 4.49], [3.64, 7.47, 0.58], [8.43, 5.8, 4.02], [3.8, 7.19, 3.55], [2.99, 5.73, 0.87], [9.03, 0.07, 1.87], [8.88, 0.17, 6.98], [6.31, 7.55, 2.17], [7.64, 8.55, 6.76], [5.64, 4.46, 8.44], [3.23, 3.06, 4.36]], "C": [[3.33, 0.7, 1.89], [9.69, 3.02, 4.52], [6.01, 2.36, 0.59], [1.1, 7.76, 2.6], [4.87, 9.44, 8.1], [7.33, 7.24, 9.36]], "Co": [[7.14, 5.71, 2.54], [5.68, 7.5, 4.05], [4.98, 3.92, 0.7], [0.86, 3.44, 7.3], [8.79, 2.03, 5.96], [4.75, 6.27, 1.94], [3.24, 1.05, 3.73], [1.63, 7.47, 0.81], [9.13, 1.63, 8.4], [3.18, 3.87, 8.79], [7.08, 3.29, 1.87], [8.09, 7.93, 1.27], [8.97, 1.43, 3.38], [1.32, 9.19, 7.79], [9.37, 8.67, 3.42], [2.61, 1.76, 7.75], [7.52, 5.26, 7.45], [7.55, 3.17, 4.25], [9.12, 4.0, 9.21], [1.53, 2.11, 5.33], [6.48, 5.1, 4.88], [1.56, 5.74, 6.39], [1.45, 0.19, 2.13], [1.62, 4.5, 4.36], [3.53, 7.06, 5.53], [2.86, 9.64, 5.97], [4.16, 5.17, 4.25], [6.32, 7.21, 7.76], [7.63, 9.63, 5.11], [9.01, 6.35, 9.43], [5.18, 2.86, 3.75], [9.54, 6.41, 2.33], [3.35, 4.06, 2.37], [2.6, 2.22, 0.85], [3.01, 3.8, 6.3], [4.82, 1.65, 8.92], [2.27, 6.23, 2.86], [2.15, 8.42, 3.99], [9.06, 4.63, 5.59], [7.73, 7.08, 5.43], [1.53, 5.68, 8.78], [0.44, 6.76, 4.67], [7.06, 9.41, 2.73], [4.42, 5.96, 9.16], [9.51, 7.23, 7.05], [1.42, 2.57, 3.0], [9.22, 4.14, 3.05], [4.92, 5.25, 6.82], [6.56, 3.24, 6.53], [8.21, 8.7, 8.62], [6.75, 5.49, 0.11], [6.97, 3.08, 8.89], [5.29, 8.82, 6.21], [5.13, 1.29, 1.8], [0.03, 2.07, 1.08], [0.39, 9.35, 5.55], [0.25, 9.44, 0.2], [4.27, 8.76, 2.35], [5.47, 0.4, 4.17], [4.54, 1.7, 6.02]], "W": [[6.69, 0.82, 7.49], [3.5, 7.81, 7.83], [5.74, 8.58, 0.18], [7.49, 0.91, 0.56], [3.15, 9.59, 9.7], [1.17, 4.47, 1.26]]}}, "density": {"method": "The volume that VASP's r²SCAN gave after the learned potential's quench.", "known_error": "Against 31 measured amorphous metals it was 3% high on average, and its root-mean-square error in a change was 9%.", "g_per_cm3": 9.07}}